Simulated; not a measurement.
{"formula": "NpIr2P2", "space_group": "P4/nmm", "property": "electric field gradients and quadrupole couplings", "method": {"name": "r²SCAN", "program": "dft", "known_error": "These runs use the DFT code's usual PAW data, as the ground state did."}, "notes": ["The gradients are for atoms at rest. Vzz is the tensor's principal value of largest size. A coupling is the size of eQVzz/h, for the isotope's tabulated quadrupole moment Q (Stone, IAEA, INDC(NDS)-0833, 2021). A site's number counts its element's sites in the structure's order.", "Spin–orbit coupling is left out, which can move the gradients at and beside Np and Ir. In our tests it moved some heavy elements' by next to nothing, and Bi's in Bi₂Se₃ by over half.", "The gradients are those of the magnetic state, whose order, uneven filling of the orbitals or slight distortion can give a site a gradient or an asymmetry that the structure's symmetry forbids. Where it makes a site's atoms differ, the largest is given. An NQR line leaves out the hyperfine field of that order, which would split it.", "The remaining notes are on the crystal's structure and ground state.", "A partly filled 5f shell has several states in r²SCAN, and a calculation can end in one that is up to 0.1 eV per atom above the lowest, with another gap and another ranking of the magnetic orders. In our tests, r²SCAN's volumes for metals with moments on uranium, plutonium or americium ran from 6% too small to 15% too large.", "The ground state's moments on neptunium are the spins alone, without the orbital moments that spin–orbit coupling brings. The real moments on neptunium, and their order, may be quite different, and in many such metals they vanish.", "DFT can miss strong correlation in the 5f bands of neptunium, so the real states at the Fermi level may be quite different.", "r²SCAN can give a metal moments that are too large, or that the real one lacks, and can choose the wrong order."], "caution": "Some of these results are doubtful; see the notes after them.", "structure": {"origin_choice": 2, "cell": {"a": 4.13, "c": 9.572}, "sites": [["Np", "2c", 0.25, 0.25, 0.2572], ["Ir", "2a", 0.75, 0.25, 0], ["Ir", "2c", 0.25, 0.25, 0.6137], ["P", "2b", 0.75, 0.25, 0.5], ["P", "2c", 0.25, 0.25, 0.8595]], "relaxed_in": "r²SCAN", "starting_structure": "a calculated one from the Alexandria database"}, "values": {"sites": {"Np": {"Vzz_1e21_V_per_m2": null}, "Ir1": {"Vzz_1e21_V_per_m2": -24.3, "asymmetry": 0.03, "Vzz_axis": "along c", "isotope": "191Ir", "quadrupole_coupling_size_MHz": 479, "highest_NQR_line_MHz": 239}, "Ir2": {"Vzz_1e21_V_per_m2": -3.29, "asymmetry": 0.39, "Vzz_axis": "along c (towards a neighbouring P)", "isotope": "191Ir", "quadrupole_coupling_size_MHz": 64.9, "highest_NQR_line_MHz": 33.2}, "P1": {"Vzz_1e21_V_per_m2": -1.89, "asymmetry": 0.21}, "P2": {"Vzz_1e21_V_per_m2": -0.89, "asymmetry": 0.1}}}, "ground_state": {"method": "r²SCAN", "program": "dft", "energy_above_hull_meV_per_atom": 0, "magnetic_order": "antiferromagnetic"}, "notes_on_the_results": {"notes": ["In 10²¹ V/m², Vzz comes out as −2.46 (asymmetry 0.32) at Np. That isn't given as a value, since the f shell may be partly filled, and this calculation can't be relied on for which of its orbitals are filled.", "At Ir2, a coarser mesh of k-points changes the gradient by 8%.", "By Löwdin's projections in the DFT code, Ir1's d orbitals hold 8.00 electrons, and dxy + dx²−y² − (dxz + dyz)/2 − dz² is −0.15, with z along the axis of Vzz; Ir2's d orbitals hold 7.99 electrons, and dxy + dx²−y² − (dxz + dyz)/2 − dz² is −0.12, with z along the axis of Vzz. These counts move charge from anions to cations, so they compare only between sites with like neighbours, and to about 0.03 electron. A positive imbalance makes Vzz more positive, but uneven p orbitals, which aren't counted, often outweigh it.", "The gradient at Ir1 and Ir2 is less sure than the known error says.", "At P1 and P2, a coarser mesh of k-points may change the gradient by up to a quarter, or by 0.04 × 10²¹ V/m² where it is small."]}, "run_times": {"this_property": ["r²SCAN single point with electric field gradients (20 atoms, 560 k-points, spin-polarised): 2.5 min on 16 vCPUs (Intel Xeon).", "r²SCAN single point with electric field gradients on a coarser k-mesh as a check (20 atoms, 280 k-points, spin-polarised): 84 s on 16 vCPUs (Intel Xeon).", "r²SCAN single point (20 atoms, 280 k-points, spin-polarised): 83 s on 16 vCPUs (Intel Xeon).", "Together these used 85 vCPU-minutes."]}}